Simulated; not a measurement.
{"formula": "MoFeSi", "space_group": "Pnma", "property": "electric field gradients and quadrupole couplings", "method": {"name": "r²SCAN", "program": "dft", "known_error": "In our tests on 74 crystals, none a known magnet or with a U, 83 quadrupole couplings lay typically 10% from the measured ones, but small ones can be far off, and in four salts with nearly degenerate d orbitals Fe's Mössbauer splittings were mostly 1.6 to 3 times too large."}, "notes": ["The gradients are for atoms at rest. Vzz is the tensor's principal value of largest size. A coupling is the size of eQVzz/h, for the isotope's tabulated quadrupole moment Q (Stone, IAEA, INDC(NDS)-0833, 2021).", "The remaining notes are on the crystal's structure and ground state.", "r²SCAN puts the magnetic metals Cr, Fe and Co too low in energy beside many of their compounds, so one that has been made can seem unstable, most of all where that element is among its competing phases.", "r²SCAN can give a metal moments that are too large, or that the real one lacks, and can choose the wrong order."], "caution": "Some of these results are doubtful; see the notes after them.", "values": {"sites": {"Mo": {"Vzz_1e21_V_per_m2": 2.29, "asymmetry": 0.73, "isotope": "95Mo", "quadrupole_coupling_size_MHz": 1.22, "highest_NQR_line_MHz": 0.337}, "Fe": {"Vzz_1e21_V_per_m2": -1.08, "asymmetry": 0.92}, "Si": {"Vzz_1e21_V_per_m2": -0.25, "asymmetry": 0.68}}}, "structure": {"cell": {"a": 6.227, "b": 3.366, "c": 7.47}, "sites": [["Mo", "4c", 0.0377, 0.25, 0.1671], ["Fe", "4c", 0.1352, 0.25, 0.5597], ["Si", "4c", 0.2593, 0.25, 0.8646]], "relaxed_in": "r²SCAN", "starting_structure": "a calculated one from the Open Quantum Materials Database"}, "ground_state": {"method": "r²SCAN", "program": "dft", "energy_above_hull_meV_per_atom": 31, "magnetic_order": "antiferromagnetic"}, "notes_on_the_results": {"notes": ["By Löwdin's projections, Mo's d orbitals hold 5.52 electrons, and dxy + dx²−y² − (dxz + dyz)/2 − dz² is +0.04, with z along the axis of Vzz. These counts move charge from anions to cations, so they compare only between sites with like neighbours, and to about 0.03 electron. A positive imbalance makes Vzz more positive, but uneven p orbitals, which aren't counted, often outweigh it.", "At Fe and Si, a coarser mesh of k-points may change the gradient by up to a quarter, or by 0.04 × 10²¹ V/m² where it is small.", "The gradients are those of the magnetic state, whose order, uneven filling of the orbitals or slight distortion can give a site a gradient or an asymmetry that the structure's symmetry forbids. Where it makes a site's atoms differ, the largest is given. Vzz runs from −1.20 to +2.29 at Mo, from −1.08 to −1.00 at Fe and from −0.25 to +0.23 at Si. An NQR line leaves out the hyperfine field of that order, which would split it.", "Where the asymmetry is near 1, Vzz's sign and axis say little.", "The remaining notes are on the crystal's structure and ground state.", "The crystal lies 31 meV per atom above another structure of this formula, one from our own calculations in space group Cmcm.", "In its magnetic order, a distortion shifts atoms by up to 0.02 Å, which is averaged out in the structure that is given."]}, "run_times": {"this_property": ["r²SCAN single point with electric field gradients, 2 runs (24 atoms, spin-polarised): 72 s (270 k-points) and 2.0 min (600 k-points) on 16 vCPUs (AMD EPYC).", "r²SCAN single point (24 atoms, 270 k-points, spin-polarised): 98 s on 16 vCPUs (AMD EPYC).", "Together these used 78 vCPU-minutes."]}}